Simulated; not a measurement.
{"formula": "Sc3Mg2Ni2", "space_group": "Cmmm", "property": "magnetic ordering temperature, exchange couplings and magnons", "method": {"name": "r²SCAN linear response, with a classical Monte Carlo", "program": "The DFT code and UppASD 6.0.2"}, "notes": ["The spins are turned slightly, with all the electrons free to relax, and the energy is mapped on E = −Σ J e·e over pairs of unit vectors, so a positive J favours parallel spins.", "The Curie–Weiss temperature is much rougher than an ordering temperature, and can have the wrong sign where couplings compete.", "A coupling's neighbours are the number of such pairs that an atom of its first site has, on average.", "An element's sites are numbered as they come in the structure.", "The remaining notes are on the crystal's structure and ground state.", "r²SCAN can give a metal moments that are too large, or that the real one lacks, and can choose the wrong order."], "caution": "Some of these results are doubtful; see the notes after them.", "structure": {"cell": {"a": 3.661, "b": 21.687, "c": 3.43}, "sites": [["Sc", "2a", 0, 0, 0], ["Sc", "4i", 0, 0.1801, 0], ["Mg", "4j", 0, 0.4115, 0.5], ["Ni", "4j", 0, 0.2838, 0.5]], "relaxed_in": "r²SCAN", "starting_structure": "a calculated one from the Alexandria database"}, "values": {"neel_temperature_K": 66, "mean_field_temperature_K": 86, "curie_weiss_temperature_K": 79, "model_keeps_the_order": true, "magnon_bandwidth_meV": 195, "mean_spins_with_what_they_induce_μB": {"Sc1": 0.52}, "chief_couplings": [{"pair": "Sc1–Sc1", "distance_Å": 3.43, "neighbours": 2, "spins": "parallel", "J_meV": 5.53}, {"pair": "Sc1–Sc1", "distance_Å": 3.66, "neighbours": 2, "spins": "parallel", "J_meV": 2.37}, {"pair": "Sc1–Sc1", "distance_Å": 5.02, "neighbours": 4, "spins": "parallel", "J_meV": -0.97}, {"pair": "Sc1–Sc1", "distance_Å": 6.86, "neighbours": 2, "spins": "parallel", "J_meV": -0.51}, {"pair": "Sc1–Sc1", "distance_Å": 7.32, "neighbours": 2, "spins": "parallel", "J_meV": 0.51}, {"pair": "Sc1–Sc1", "distance_Å": 7.78, "neighbours": 4, "spins": "parallel", "J_meV": 1.15}, {"pair": "Sc1–Sc1", "distance_Å": 8.09, "neighbours": 4, "spins": "parallel", "J_meV": 0.74}, {"pair": "Sc1–Sc1", "distance_Å": 12.63, "neighbours": 4, "spins": "parallel", "J_meV": 0.11}, {"pair": "Sc1–Sc1", "distance_Å": 12.63, "neighbours": 8, "spins": "opposed", "J_meV": 0.03}]}, "ground_state": {"method": "r²SCAN", "program": "dft", "energy_above_hull_meV_per_atom": 44, "magnetic_order": "antiferromagnetic", "kind_of_order_is_decided_in_this_method": false}, "notes_on_the_results": {"notes": ["In this calculation it is a metal.", "All of one atom's couplings add up to: Sc1 +22.3 meV. In such a sum each counts as positive where it favours this order. The model fades them out between 12 and 24 Å, and each sum is of the faded ones, though the chief couplings are given whole. In the model, parallel spins lie 0.97 meV per spin above this order, with the structure held.", "In the model this order is stable against every small turn, so no spiral, canting or other order lies lower.", "In one direction its order has next to no stiffness, since its layers or chains are hardly coupled or since couplings cancel, and a lone layer or chain of such spins never quite orders. So the Monte Carlo's figure is only an estimate: the temperature at which the order spreads across the finite sample that was simulated, or across one of its layers. Whether and where the real crystal orders would depend on its anisotropy and on quantum fluctuations, which are left out.", "The magnons are from linear spin-wave theory without anisotropy, and long waves travel at 14 km/s in the fastest direction. The long waves' speed in the slowest direction couldn't be settled. But the long waves depend too much on distant couplings for that to be given as a value. The higher magnons would be broadened by the electrons' spin flips. The model holds these small moments at a fixed size, so its magnons may be far off.", "The response is on a k-mesh of 392 points, with a smearing of 0.1 eV.", "Moments this small change their size as they turn, which the model leaves out, so the temperatures may be wrong by a factor of two or more.", "A metal's distant couplings converge slowly. In our test on 142 metals of up to 16 atoms, by the force theorem, a k-mesh 1.5 times as fine, with the couplings faded out by 36 Å, changed the mean-field temperature by a median 1%. It changed those stiffnesses and magnon speeds that we would give as values by a median 3%, and one in ten by over 14%, and it reversed the order's stability against small turns in 9 of the metals.", "With all its spins parallel, the crystal lies 2.4 meV per spin above this order in r²SCAN, which is far more than in the model. The long magnons' speed rests on that energy, so the model's is doubtful.", "The remaining notes are on the crystal's structure and ground state.", "The magnetic order is undecided, since the lowest states are too close to rank with confidence."]}, "run_times": {"this_property": ["r²SCAN single point (14 atoms, 56 k-points, spin-polarised, light settings): 26 s on 4 vCPUs (Intel Xeon).", "r²SCAN single point with exchange couplings (14 atoms, 392 k-points, spin-polarised): 17 min on 16 vCPUs (Intel Xeon).", "UppASD, classical Heisenberg Monte Carlo temperature scan with the model's ground state and spin waves (2 spins and 430 couplings per cell, supercells of some thousands of spins): 5.4 min on 2 vCPUs (AMD EPYC).", "Together these used 4.8 vCPU-hours."]}}